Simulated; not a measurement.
{"material": "amorphous SiO₂/largely crystalline HfO₂ with an oxide layer of 75% Na and 25% Sn", "family": "dipole layers between amorphous silica and largely crystalline hafnia", "design": {"dopant": "Sn", "codopant": "Na", "share": 75}, "added_cations_1e14_per_cm2": {"Na": 5.44, "Sn": 1.81}, "method": "Learned potentials made this structure. NEP89 quenched the two films, and PET-MAD relaxed them, and then, with every mass set to 25 u, melted the middle of the stack at 5000 K, held it at 3200 K for 4.5 ps, cooled it to 1400 K in 9 ps and then to 100 K, and relaxed it. r²SCAN at 500 eV (PAW, Γ point, dipole correction) then relaxed it for up to 12 steps, towards 0.12 eV/Å. Atoms tagged 0 stayed where the potentials put them, and those tagged 2 moved as one body. The undoped stacks' and crystalline oxides' values were calculated beforehand in the DFT code, with the same PAW files. A threshold shift is the vacuum step of a blank, which is the same stack with a layer of HfO₂, less this stack's.", "check_against_measurements": "This method missed its check: for six elements, differences between mean shifts were 0.32 V off, where 0.25 was allowed and predicting no change gives 0.44. That supports a large change's direction, and not its size. The other quantities are unchecked. No measured shift was compared for Na. No measured shift was compared for Sn.", "limits": "There is no silicon channel, gate metal or fixed charge, and the layer was put at the interface by hand. The potentials have no explicit long-range electrostatics. PET-MAD's energies favour large dipoles more than r²SCAN's do, so it probably exaggerates differences between layers. The slab's free faces can set its gap. The melt's height is fixed by an assumed volume for each oxide, which the added thickness mostly repeats.", "note": "This is one small glass. Its step scatters from glass to glass by 0.6 to 1.2 V, depending on the layer, so only the mean of many is a prediction. A state's shares are as the DFT code divides it among the atoms, and another division would give other shares.", "zero_of_the_shifts": "The blank only adds HfO₂ to HfO₂, which should shift nothing, yet its vacuum step lies 0.26 ± 0.05 V from that of the stack with no layer, for an unknown cause. So the zero of these shifts is unsure by about that much, and those from the blank were mostly more negative than the measured ones.", "threshold_shift_of_all_cells_V": {"mean": -1.238, "standard_error": 0.077, "cells": 121, "mean_from_the_stack_with_no_layer": -0.966}, "r2SCAN": {"vacuum_step_hafnia_less_silica_eV": 0.901, "slab_gap_eV": 3.876, "highest_filled_state_shares": {"Si": 0.0, "O": 0.94, "Hf": 0.05, "Na": 0.0, "Sn": 0.0}, "lowest_empty_state_shares": {"Si": 0.07, "O": 0.61, "Hf": 0.13, "Na": 0.09, "Sn": 0.1}, "threshold_shift_V": -1.297, "largest_force_left_eV_per_angstrom": 0.086, "dopants": {"Na": {"effective_coordination_number": 5.1, "oxygen_bond_angstrom": 2.43, "share_of_its_oxygens_on_Si": 0.65, "share_of_its_oxygens_on_Hf": 0.54}, "Sn": {"effective_coordination_number": 5.49, "oxygen_bond_angstrom": 2.055, "share_of_its_oxygens_on_Si": 0.17, "share_of_its_oxygens_on_Hf": 0.83}}, "Si_O_Si_bridges": 44, "oxygens_on_one_Si": 9, "O_O_bonds": 0}, "structure_from_the_learned_potentials": {"cell_angstrom": [10.5, 10.5, 29.0], "elements": "Si O O Si Si Si Si O O Si Si O Si O O O O O O Si O O Si O O O O Si O Si O Si O O O O O O Si O O O Si O Si O Si Si O Si O Si Si O O Si O O O O O O O Si O Si O O O O O O O O O O Hf O O O O O O Hf Hf O Hf Hf Hf Hf O Hf O O Hf Hf Hf O O O O O O Hf Hf O O O O O O O Hf O O Hf O O O O O Hf O Hf O O O O O O O Hf O Hf O Hf Hf O O O Hf O Hf Hf O O O O O Na O Na Na O Sn Na Sn Na Na", "tags": "111001111100101010001101100110101000101010111000011100101001101101110101111211211211111112111211211121221121112122111221211122121221121121112211111111111111111", "positions_angstrom": [[9.484, 0.934, 13.079], [4.292, 4.419, 10.536], [3.348, 8.165, 11.513], [3.596, 3.694, 6.448], [5.059, 10.08, 8.268], [8.294, 6.13, 13.488], [3.24, 4.732, 14.757], [8.352, 0.592, 14.186], [0.198, 1.439, 14.013], [1.833, 7.5, 11.396], [6.963, 6.134, 8.035], [6.933, 4.547, 8.326], [9.962, 9.429, 10.733], [4.485, 0.013, 5.057], [4.44, 2.692, 12.451], [4.47, 0.942, 7.572], [2.392, 1.032, 12.613], [0.477, 1.61, 7.715], [4.698, 9.013, 7.12], [1.615, 8.083, 6.907], [3.898, 5.096, 13.246], [10.286, 5.819, 9.151], [4.222, 6.594, 6.401], [10.271, 4.294, 11.114], [7.742, 3.767, 10.61], [10.227, 4.294, 7.057], [6.672, 10.283, 8.434], [4.566, 9.141, 11.103], [7.059, 6.094, 14.522], [5.058, 1.201, 6.054], [8.613, 4.523, 13.09], [3.952, 9.093, 5.656], [10.112, 0.081, 9.584], [4.401, 7.62, 5.12], [2.312, 8.982, 5.698], [0.42, 6.954, 6.834], [1.34, 7.176, 12.853], [8.428, 6.353, 7.333], [4.29, 3.154, 9.487], [5.656, 6.439, 7.143], [0.785, 8.519, 10.662], [4.059, 3.789, 7.995], [3.731, 1.383, 11.795], [3.428, 1.892, 10.205], [7.154, 3.239, 9.2], [4.502, 2.638, 5.604], [7.608, 0.792, 7.535], [0.862, 3.185, 7.532], [8.03, 2.126, 8.407], [7.334, 7.669, 10.817], [9.121, 2.153, 12.059], [0.869, 4.945, 10.064], [9.959, 5.845, 7.573], [2.048, 3.235, 6.432], [8.548, 8.68, 10.502], [10.395, 0.1, 7.969], [6.911, 6.936, 9.45], [1.39, 3.783, 8.959], [3.802, 5.15, 5.799], [4.346, 9.534, 9.568], [4.682, 0.059, 11.871], [8.996, 0.065, 7.106], [2.694, 3.2, 14.693], [3.601, 4.068, 11.991], [0.916, 9.347, 7.708], [8.9, 3.713, 11.694], [5.768, 2.493, 9.501], [5.963, 8.361, 11.41], [6.688, 1.162, 6.219], [1.889, 6.143, 10.492], [2.917, 7.122, 7.316], [7.804, 6.721, 12.044], [3.926, 10.086, 20.013], [1.255, 3.542, 19.389], [10.046, 9.612, 16.718], [6.738, 0.227, 23.943], [6.715, 6.969, 16.406], [8.927, 2.929, 16.205], [8.668, 6.003, 22.302], [1.873, 5.568, 14.965], [7.681, 0.769, 16.966], [9.932, 3.963, 21.561], [5.285, 9.796, 17.729], [7.783, 2.713, 17.918], [0.917, 7.306, 14.825], [6.31, 6.065, 20.996], [4.229, 1.029, 18.334], [4.658, 8.392, 19.175], [0.047, 2.374, 20.334], [5.266, 5.803, 22.812], [8.726, 7.025, 19.946], [5.599, 2.28, 20.978], [2.117, 8.888, 14.979], [3.579, 9.394, 22.77], [7.245, 10.084, 18.65], [10.326, 5.83, 21.001], [7.605, 7.581, 21.596], [3.83, 2.218, 19.89], [8.61, 4.005, 19.218], [5.909, 3.939, 19.406], [6.651, 4.804, 23.786], [0.956, 1.314, 16.376], [0.371, 7.504, 22.066], [5.498, 9.846, 22.752], [3.736, 9.163, 16.068], [6.508, 8.515, 19.89], [7.412, 2.67, 21.853], [3.225, 7.484, 20.235], [3.204, 5.116, 18.738], [9.087, 9.597, 19.261], [1.99, 2.466, 21.687], [3.426, 7.8, 17.582], [2.743, 0.538, 21.515], [6.064, 7.874, 22.922], [6.704, 4.246, 17.045], [0.793, 0.062, 18.08], [0.701, 7.126, 16.862], [6.384, 0.259, 21.135], [4.624, 4.09, 21.789], [4.238, 2.565, 17.152], [3.512, 6.534, 23.314], [2.8, 3.947, 20.653], [4.362, 5.143, 15.821], [2.253, 1.293, 14.693], [8.547, 9.26, 22.214], [9.891, 0.795, 21.658], [3.984, 0.422, 15.118], [8.903, 2.39, 23.892], [8.364, 6.221, 17.437], [1.839, 5.629, 21.28], [4.459, 1.28, 22.339], [9.556, 7.807, 18.002], [1.28, 0.704, 19.898], [8.181, 0.919, 22.773], [9.524, 6.84, 14.21], [10.219, 9.386, 21.016], [8.305, 4.046, 22.987], [0.829, 8.599, 19.097], [2.733, 10.417, 17.525], [6.332, 1.466, 18.956], [2.462, 7.662, 22.07], [1.457, 9.593, 21.818], [7.251, 5.492, 19.185], [1.994, 6.798, 18.599], [7.629, 8.562, 17.228], [9.894, 10.177, 12.16], [2.054, 3.834, 11.73], [5.687, 6.475, 18.088], [9.696, 1.643, 18.578], [0.671, 4.052, 13.539], [5.38, 8.201, 15.389], [7.144, 3.754, 14.901], [5.161, 7.006, 13.398], [0.21, 6.041, 19.017], [4.759, 4.394, 17.696], [0.006, 4.229, 17.556], [9.452, 1.002, 15.925], [6.402, 10.419, 15.179], [1.066, 1.942, 10.714]]}, "structure_after_r2SCAN": {"cell_angstrom": [10.5, 10.5, 29.0], "elements": "Si O O Si Si Si Si O O Si Si O Si O O O O O O Si O O Si O O O O Si O Si O Si O O O O O O Si O O O Si O Si O Si Si O Si O Si Si O O Si O O O O O O O Si O Si O O O O O O O O O O Hf O O O O O O Hf Hf O Hf Hf Hf Hf O Hf O O Hf Hf Hf O O O O O O Hf Hf O O O O O O O Hf O O Hf O O O O O Hf O Hf O O O O O O O Hf O Hf O Hf Hf O O O Hf O Hf Hf O O O O O Na O Na Na O Sn Na Sn Na Na", "tags": "111001111100101010001101100110101000101010111000011100101001101101110101111211211211111112111211211121221121112122111221211122121221121121112211111111111111111", "positions_angstrom": [[9.423, 1.026, 13.003], [4.286, 4.432, 10.489], [3.37, 8.181, 11.542], [3.596, 3.694, 6.448], [5.059, 10.08, 8.268], [8.105, 6.075, 13.411], [3.008, 4.79, 14.64], [8.361, 0.575, 14.134], [0.158, 1.789, 13.654], [1.825, 7.547, 11.362], [6.963, 6.134, 8.035], [6.933, 4.547, 8.326], [9.979, 9.453, 10.741], [4.485, 0.013, 5.057], [4.258, 2.755, 12.42], [4.47, 0.942, 7.572], [2.299, 1.004, 12.505], [0.477, 1.61, 7.715], [4.698, 9.013, 7.12], [1.615, 8.083, 6.907], [3.678, 5.164, 13.135], [10.31, 5.774, 9.152], [4.222, 6.594, 6.401], [10.166, 4.24, 11.089], [7.619, 3.846, 10.59], [10.227, 4.294, 7.057], [6.672, 10.283, 8.434], [4.559, 9.191, 11.1], [6.827, 6.027, 14.387], [5.058, 1.201, 6.054], [8.498, 4.482, 13.066], [3.952, 9.093, 5.656], [10.07, 0.091, 9.567], [4.401, 7.62, 5.12], [2.312, 8.982, 5.698], [0.42, 6.954, 6.834], [1.228, 7.216, 12.777], [8.428, 6.353, 7.333], [4.278, 3.144, 9.468], [5.656, 6.439, 7.143], [0.859, 8.64, 10.624], [4.059, 3.789, 7.995], [3.651, 1.395, 11.764], [3.388, 1.908, 10.169], [7.127, 3.235, 9.189], [4.502, 2.638, 5.604], [7.608, 0.792, 7.535], [0.862, 3.185, 7.532], [8.03, 2.126, 8.407], [7.32, 7.686, 10.78], [8.808, 2.093, 11.926], [0.912, 4.895, 10.145], [9.959, 5.845, 7.573], [2.048, 3.235, 6.432], [8.614, 8.611, 10.53], [10.395, 0.1, 7.969], [6.875, 7.0, 9.399], [1.39, 3.783, 8.959], [3.802, 5.15, 5.799], [4.314, 9.563, 9.562], [4.665, 0.118, 11.86], [8.996, 0.065, 7.106], [2.489, 3.254, 14.551], [3.486, 4.132, 11.883], [0.916, 9.347, 7.708], [8.779, 3.687, 11.656], [5.747, 2.469, 9.474], [5.991, 8.465, 11.36], [6.688, 1.162, 6.219], [1.879, 6.221, 10.434], [2.917, 7.122, 7.316], [7.647, 6.63, 11.949], [3.487, 10.078, 19.833], [0.79, 3.52, 19.231], [9.645, 9.58, 16.658], [6.305, 0.203, 23.79], [6.326, 6.824, 16.271], [8.482, 2.918, 16.112], [8.235, 5.979, 22.15], [1.646, 5.621, 14.859], [7.186, 0.733, 16.783], [9.499, 3.939, 21.408], [4.885, 9.742, 17.586], [7.28, 2.699, 17.792], [0.663, 7.348, 14.724], [5.887, 6.023, 20.84], [3.881, 1.036, 18.188], [4.243, 8.364, 19.036], [-0.438, 2.357, 20.131], [4.833, 5.779, 22.659], [8.282, 6.938, 19.798], [5.168, 2.26, 20.853], [1.779, 8.972, 14.898], [3.145, 9.371, 22.618], [6.849, 10.008, 18.463], [9.895, 5.804, 20.868], [7.172, 7.557, 21.443], [3.412, 2.215, 19.728], [8.217, 3.92, 19.075], [5.559, 3.859, 19.224], [6.217, 4.781, 23.633], [0.576, 1.229, 16.134], [-0.063, 7.48, 21.914], [5.065, 9.822, 22.599], [3.478, 9.164, 15.912], [6.086, 8.482, 19.754], [6.979, 2.646, 21.7], [2.822, 7.451, 20.092], [2.784, 5.076, 18.58], [8.636, 9.474, 19.162], [1.557, 2.442, 21.534], [3.014, 7.809, 17.428], [2.309, 0.514, 21.362], [5.631, 7.85, 22.77], [6.313, 4.281, 16.887], [0.524, -0.042, 17.926], [0.329, 7.089, 16.717], [5.95, 0.235, 20.982], [4.191, 4.066, 21.636], [3.863, 2.58, 16.998], [3.078, 6.511, 23.161], [2.353, 3.911, 20.515], [4.133, 5.213, 15.699], [2.005, 1.332, 14.596], [8.114, 9.237, 22.061], [9.458, 0.771, 21.505], [3.75, 0.419, 14.976], [8.47, 2.366, 23.739], [8.002, 6.151, 17.295], [1.406, 5.605, 21.127], [4.025, 1.257, 22.186], [9.157, 7.765, 17.866], [0.842, 0.705, 19.721], [7.747, 0.895, 22.62], [9.3, 6.874, 14.086], [9.78, 9.372, 20.889], [7.871, 4.022, 22.834], [0.463, 8.596, 18.924], [2.41, 10.453, 17.314], [5.916, 1.403, 18.815], [2.029, 7.638, 21.917], [1.024, 9.569, 21.666], [6.873, 5.464, 19.067], [1.602, 6.764, 18.454], [7.222, 8.465, 17.088], [9.887, 10.226, 12.144], [1.939, 3.978, 11.479], [5.296, 6.438, 17.992], [9.235, 1.533, 18.352], [0.483, 4.101, 13.476], [5.074, 8.131, 15.23], [6.822, 3.698, 14.742], [5.005, 6.999, 13.228], [-0.197, 6.065, 18.886], [4.37, 4.399, 17.579], [-0.538, 4.336, 17.397], [9.054, 1.0, 16.014], [6.19, 10.322, 14.884], [0.972, 1.921, 10.732]]}, "run_times": ["melt and quench of 2 cells with the learned potential PET-MAD, 64 runs (159 atoms): 3,221 to 5,228 s each on 4 vCPUs (AMD EPYC, Intel Xeon).", "r²SCAN relaxation, 124 runs (159 atoms): 97 to 925 s each on 16 vCPUs (AMD EPYC, Intel Xeon).", "HSE06 single point, 4 runs (159 atoms): 355 to 766 s each on 16 vCPUs (AMD EPYC, Intel Xeon)."]}